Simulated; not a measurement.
{"formula": "La2MgGeO6", "space_group": "R-3", "property": "orbital make-up of the electronic states", "method": {"name": "r²SCAN, with Löwdin's projections of the states", "program": "our DFT code", "known_error": "In our tests on 61 crystals, our DFT code and VASP agreed within 0.05 eV on a centre and 1 point on a share nine times in ten, but another choice of orbitals often changes a share by 10 to 60% of itself, and typically moves a centre by 0.1 eV, or by 0.3 for an early metal's d and 0.7 for a metal's p."}, "notes": ["Our DFT code projects the states on free atoms' orbitals, made orthogonal by Löwdin's method, and our own script averages over energy, so counts and shares are approximate.", "A shell's centre is the mean energy of the middle 80% of its filled states, over all its element's atoms, and its marks are the means around their 10% and 90% points. Its count includes its share of the bonds, so a formally empty shell has one too.", "What a shell has below the lowest energy that is counted, as in the 2s bands of N, O and F, is left out, so its count can be short.", "Energies are from the valence-band top, and states are counted down to −12 eV, or −17 for Ge 4s. A shell may have gaps between its marks, so its centre is a mean and needn't be a level. Weight in a distant band can pull a mark far out, and the centre too.", "The shares of the highest filled and the lowest empty state are means over any states that are degenerate with them. Those within 0.3 eV can differ, since a flatter band nearby can outweigh that state.", "The rest of the states lies in shells that aren't named, such as most elements' outer s, or in no orbital, as between the atoms. Most metals' empty p shells aren't projected on, so their neighbours' counts and shares take in part of that weight.", "The d shell of La is wide enough to take in part of the neighbours' states, so its weight in the filled states can be too high.", "The f shell of La is empty in the free atom, so its count is mixed in from other states, and its weight in the filled states depends much on the projection.", "r²SCAN puts the empty f levels of La too low, so their share of the lowest empty states can be too high.", "The remaining notes are on the crystal's structure and ground state.", "The gap in r²SCAN is typically 20 to 30% too narrow, by our tests."], "values": {"filled_shells": {"La 5d": {"electrons_per_atom": 1.1, "centre_eV": -2.28, "lower_mark_eV": -4.4, "upper_mark_eV": -0.8}, "La 4f": {"electrons_per_atom": 0.2, "centre_eV": -1.45, "lower_mark_eV": -3.7, "upper_mark_eV": -0.5}, "Ge 4s": {"electrons_per_atom": 0.6, "centre_eV": -7.02, "lower_mark_eV": -8.6, "upper_mark_eV": -5.9}, "Ge 4p": {"electrons_per_atom": 0.9, "centre_eV": -4.16, "lower_mark_eV": -4.9, "upper_mark_eV": -2.8}, "O 2p": {"electrons_per_atom": 5.0, "centre_eV": -1.87, "lower_mark_eV": -4.6, "upper_mark_eV": -0.4}}, "shares_within_0.3_eV_of_the_valence_band_top_percent": {"O 2p": 94, "La 5d": 2, "La 4f": 1, "the rest": 3}, "shares_within_0.3_eV_of_the_conduction_band_bottom_percent": {"La 4f": 69, "La 5d": 27, "O 2p": 2, "the rest": 3}, "shares_of_the_highest_filled_state_percent": {"O 2p": 95, "La 5d": 2, "the rest": 3}, "shares_of_the_lowest_empty_state_percent": {"La 5d": 60, "La 4f": 31, "O 2p": 4, "the rest": 4}}, "structure": {"cell": {"a": 5.521, "c": 13.334}, "sites": [["La", "6c", 0, 0, 0.2506], ["Mg", "3a", 0, 0, 0], ["Ge", "3b", 0, 0, 0.5], ["O", "18f", 0.0148, 0.4495, 0.2477]], "relaxed_in": "r²SCAN", "starting_structure": "a measured one from the Crystallography Open Database"}, "ground_state": {"method": "r²SCAN", "program": "our DFT code", "energy_above_hull_meV_per_atom": 0, "magnetic_order": "none"}, "notes_on_the_results": {"notes": ["The remaining notes are on the crystal's structure and ground state.", "The crystal's relaxation began in space group R3 with 10 atoms in the primitive cell, and ended within 0.03 Å of the higher symmetry of space group R-3."]}, "run_times": {"this_property": ["Our DFT code, r²SCAN single point with density of states (10 atoms, 6×6×6 k-mesh, 12×12×12 k-mesh for the density of states): 7 s on 16 vCPUs (AMD EPYC)."]}}